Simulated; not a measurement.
{"formula": "K3B6O10Cl", "space_group": "R3m", "property": "the band gap in LAK, TASK, mTASK or HLE17, semilocal stand-ins for a hybrid", "method": {"name": "a meta-GGA made for gaps, starting from the crystal as relaxed in r²SCAN", "program": "VASP 6.6.1", "settings": {"functional": "HLE17"}, "run_in": "HLE17", "in_general": "Each meta-GGA is self-consistent on the ground state's structure and magnetic order, without spin–orbit coupling. In our tests against measured gaps, mean errors for s–p semiconductors and wide-gap insulators were: TASK +0.1 and −0.5 eV, mTASK +0.4 and +0.5, LAK −0.2 and −2.4, HLE17 −0.3 and −1.7, and r²SCAN −0.6 and −2.5. All were low for oxides with empty d shells, and TASK averaged −0.7 in oxides and fluorides. VASP gives the levels, and our own scripts find the band edges. Any check in GPAW calls Libxc through a wrapper of our own for LAK and HLE17, and makes some of its PAW files afresh.", "caveats": ["HLE17's authors scaled its exchange and correlation empirically, partly to match semiconductors' measured band gaps, and this crystal may have been among those used."]}, "structure": {"cell": {"a": 10.073, "c": 8.86}, "sites": [["K", "9b", 0.1538, 0.8462, 0], ["B", "9b", 0.1506, 0.8494, 0.5538], ["B", "9b", 0.246, 0.754, 0.3354], ["O", "3a", 0, 0, 0.6601], ["O", "9b", 0.2228, 0.7772, 0.4925], ["O", "18c", 0.0994, 0.4319, 0.257], ["Cl", "3a", 0, 0, 0.2098]], "relaxed_in": "r²SCAN", "starting_structure": "a measured one from the Crystallography Open Database"}, "values": {"band_gap_in_HLE17_in_eV": 6.88, "excess_of_the_least_direct_gap_over_the_band_gap_in_HLE17_in_eV": 0}, "notes_on_the_results": {"notes": ["Band gap in HLE17, by VASP, on the structure that r²SCAN gave: 6.88 eV, direct, at Γ.", "Band gap in r²SCAN itself, by our DFT code in the ground state: 6.11 eV, direct, at Γ."]}, "run_times": {"this_calculation": ["VASP, HLE17 ground state and band-edge search (20 atoms, 54 k-points): 1.9 min on 16 vCPUs (AMD EPYC)."]}}